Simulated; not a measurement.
{"formula": "Ge2SiS6", "space_group": "Ibam", "property": "orbital make-up of the electronic states", "method": {"name": "r²SCAN, with Löwdin's projections of the states", "program": "our DFT code", "known_error": "In our tests on 61 crystals, our DFT code and VASP agreed within 0.05 eV on a centre and 1 point on a share nine times in ten, but another choice of orbitals often changes a share by 10 to 60% of itself, and typically moves a centre by 0.1 eV, or by 0.3 for an early metal's d and 0.7 for a metal's p."}, "notes": ["Our DFT code projects the states on free atoms' orbitals, made orthogonal by Löwdin's method, and our own script averages over energy, so counts and shares are approximate.", "A shell's centre is the mean energy of the middle 80% of its filled states, over all its element's atoms, and its marks are the means around their 10% and 90% points. Its count includes its share of the bonds, so a formally empty shell has one too.", "Energies are from the valence-band top, and states are counted down to −17 eV. A shell may have gaps between its marks, so its centre is a mean and needn't be a level. Weight in a distant band can pull a mark far out, and the centre too.", "The shares of the highest filled and the lowest empty state are means over any states that are degenerate with them. Those within 0.3 eV can differ, since a flatter band nearby can outweigh that state.", "The rest of the states lies in shells that aren't named, such as most elements' outer s, or in no orbital, as between the atoms.", "The remaining notes are on the crystal's structure and ground state.", "The gap in r²SCAN is typically 20 to 30% too narrow, by our tests."], "structure": {"cell": {"a": 5.983, "b": 12.701, "c": 11.409}, "sites": [["Ge", "8j", 0.0899, 0.1688, 0], ["Si", "4a", 0, 0, 0.25], ["S", "8j", 0.2175, 0.3344, 0], ["S", "16k", 0.2416, 0.0902, 0.1565]], "relaxed_in": "r²SCAN", "starting_structure": "a calculated one from the Alexandria database"}, "values": {"filled_shells": {"Ge 4s": {"electrons_per_atom": 1.2, "centre_eV": -10.18, "lower_mark_eV": -14.6, "upper_mark_eV": -5.9}, "Ge 4p": {"electrons_per_atom": 2.1, "centre_eV": null, "lower_mark_eV": null, "upper_mark_eV": -2.5}, "Si 3p": {"electrons_per_atom": 2.2, "centre_eV": null, "lower_mark_eV": null, "upper_mark_eV": -2.6}, "S 3p": {"electrons_per_atom": 4.5, "centre_eV": -2.48, "lower_mark_eV": -6.2, "upper_mark_eV": -0.6}}, "shares_within_0.3_eV_of_the_valence_band_top_percent": {"S 3p": 99, "the rest": 1}, "shares_within_0.3_eV_of_the_conduction_band_bottom_percent": {"S 3p": 44, "Ge 4s": 31, "Ge 4p": 7, "Si 3p": 3, "the rest": 15}, "shares_of_the_highest_filled_state_percent": {"S 3p": 100}, "shares_of_the_lowest_empty_state_percent": {"S 3p": 45, "Ge 4s": 30, "Ge 4p": 6, "Si 3p": 2, "the rest": 17}}, "ground_state": {"method": "r²SCAN", "program": "our DFT code", "energy_above_hull_meV_per_atom": 52, "magnetic_order": "none"}, "notes_on_the_results": {"notes": ["Part of Ge 4p lies far down, among the s bands, which pull its lower mark down to −13.1 eV, and can pull its centre too, which comes out at −6.27 eV, so neither is given as a value.", "Part of Si 3p lies far down, among the s bands, which pull its lower mark down to −13.1 eV, and can pull its centre too, which comes out at −6.70 eV, so neither is given as a value.", "The remaining notes are on the crystal's structure and ground state.", "The crystal's relaxation began in space group C2/c with 18 atoms in the primitive cell, and ended within 0.03 Å of the higher symmetry of space group Ibam."]}, "run_times": {"this_property": ["Our DFT code, r²SCAN single point with density of states (18 atoms, 45 k-points, 539-point k-mesh for the density of states): 31 s on 16 vCPUs (AMD EPYC)."]}}